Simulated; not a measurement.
{"formula": "Tl2HfSe3", "space_group": "P2_1/m", "property": "orbital make-up of the electronic states", "method": {"name": "r²SCAN+rVV10, with Löwdin's projections of the states", "program": "our DFT code", "known_error": "In our tests on 61 crystals, our DFT code and VASP agreed within 0.05 eV on a centre and 1 point on a share nine times in ten, but another choice of orbitals often changes a share by 10 to 60% of itself, and typically moves a centre by 0.1 eV, or by 0.3 for an early metal's d and 0.7 for a metal's p."}, "notes": ["Our DFT code projects the states on free atoms' orbitals, made orthogonal by Löwdin's method, and our own script averages over energy, so counts and shares are approximate.", "A shell's centre is the mean energy of the middle 80% of its filled states, over all its element's atoms, and its marks are the means around their 10% and 90% points. Its count includes its share of the bonds, so a formally empty shell has one too.", "Energies are from the valence-band top, and states are counted down to −17 eV. A shell may have gaps between its marks, so its centre is a mean and needn't be a level. Weight in a distant band can pull a mark far out, and the centre too.", "The shares of the highest filled and the lowest empty state are means over any states that are degenerate with them. Those within 0.3 eV can differ, since a flatter band nearby can outweigh that state.", "The rest of the states lies in shells that aren't named, such as most elements' outer s, or in no orbital, as between the atoms. Most metals' empty p shells aren't projected on, so their neighbours' counts and shares take in part of that weight.", "These states are calculated without spin–orbit coupling, which would split Hf 5d, Se 4p and Tl 6p.", "The remaining notes are on the crystal's structure and ground state.", "Without spin–orbit coupling, a narrow gap in r²SCAN+rVV10 of a compound of Sb, Te, Hg or Tl can be too wide as well as too narrow.", "With spin–orbit coupling a gap in r²SCAN+rVV10 is usually too narrow, so it needn't be nearer the real one than the gap without."], "structure": {"cell": {"a": 8.146, "b": 3.882, "c": 10.623, "beta": 97.39}, "sites": [["Tl", "2e", 0.0639, 0.25, 0.1587], ["Tl", "2e", 0.7504, 0.25, 0.5038], ["Hf", "2e", 0.4101, 0.25, 0.8345], ["Se", "2e", 0.1307, 0.25, 0.69], ["Se", "2e", 0.4526, 0.25, 0.2891], ["Se", "2e", 0.6913, 0.25, 0.0139]], "relaxed_in": "r²SCAN+rVV10", "starting_structure": "a measured one from the Crystallography Open Database"}, "values": {"filled_shells": {"Tl 6s": {"electrons_per_atom": 1.9, "centre_eV": -5.04, "lower_mark_eV": -6.8, "upper_mark_eV": -1.5}, "Tl 6p": {"electrons_per_atom": 1.0, "centre_eV": null, "lower_mark_eV": null, "upper_mark_eV": -1.6}, "Hf 5d": {"electrons_per_atom": 2.6, "centre_eV": null, "lower_mark_eV": null, "upper_mark_eV": -1.6}, "Se 4p": {"electrons_per_atom": 4.6, "centre_eV": -2.91, "lower_mark_eV": -5.3, "upper_mark_eV": -1.3}}, "shares_within_0.3_eV_of_the_valence_band_top_percent": {"Se 4p": 72, "Tl 6s": 19, "Hf 5d": 5, "Tl 6p": 3, "the rest": 2}, "shares_within_0.3_eV_of_the_conduction_band_bottom_percent": {"Hf 5d": 58, "Tl 6p": 21, "Se 4p": 10, "Tl 6s": 1, "the rest": 10}, "shares_of_the_highest_filled_state_percent": {"Se 4p": 72, "Tl 6s": 20, "Hf 5d": 5, "Tl 6p": 2, "the rest": 2}, "shares_of_the_lowest_empty_state_percent": {"Hf 5d": 74, "Se 4p": 8, "Tl 6p": 7, "Tl 6s": 1, "the rest": 10}}, "ground_state": {"method": "r²SCAN+rVV10", "program": "our DFT code", "energy_above_hull_meV_per_atom": 0, "magnetic_order": "none"}, "notes_on_the_results": {"notes": ["Part of Tl 6p lies far down, among the s bands, which pull its lower mark down to −13.2 eV, and can pull its centre too, which comes out at −5.00 eV, so neither is given as a value.", "Part of Hf 5d lies far down, among the s bands, which pull its lower mark down to −11.1 eV, and can pull its centre too, which comes out at −3.80 eV, so neither is given as a value."]}, "run_times": {"this_property": ["Our DFT code, r²SCAN+rVV10 single point with density of states (12 atoms, 96 k-points, 588-point k-mesh for the density of states): 48 s on 16 vCPUs (AMD EPYC)."]}}